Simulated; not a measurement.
{"formula": "DyMn4Al8", "space_group": "I4/mmm", "property": "altermagnetism and spin splitting", "method": {"name": "r²SCAN", "program": "our DFT code", "known_error": "Its classing of a given order agreed with a second analysis for all 137 antiferromagnets in our tests, so it is as sure as the calculated order and structure."}, "notes": ["The class leaves out the moments of the 4f electrons that are held in the core, and so holds only while those have no order of their own.", "The remaining notes are on the crystal's structure and ground state.", "Dy is calculated as trivalent, with its 4f electrons held in the core, so their moment and levels are left out. Its PAW file is pslibrary's, regenerated with an added f projector that was set by agreement with VASP.", "A non-collinear magnetic order, of which none was calculated, may be lower.", "r²SCAN can give a metal moments that are too large, or that the real one lacks, and can choose the wrong order."], "caution": "The crystal's structure or ground state is in some doubt; see the notes after the results.", "values": {"is_altermagnet_without_4f_moments": false, "largest_spin_moment_within_a_sphere_without_4f_moments_μB": 2.74, "best_other_order_less_best_altermagnet_meV_per_magnetic_atom": -67}, "structure": {"cell": {"a": 8.885, "c": 5.084}, "sites": [["Dy", "2a", 0, 0, 0], ["Mn", "8f", 0.25, 0.25, 0.25], ["Al", "8i", 0.3419, 0, 0], ["Al", "8j", 0.279, 0.5, 0]], "relaxed_in": "r²SCAN", "starting_structure": "a calculated one from the Materials Project"}, "ground_state": {"method": "r²SCAN", "program": "our DFT code", "energy_above_hull_meV_per_atom": 0, "magnetic_order_without_4f_moments": "antiferromagnetic"}, "notes_on_the_results": {"notes": ["In the calculated order, spins are opposed in all of the Mn–Mn pairs at 2.54 Å. The real crystal's pattern can be another.", "It isn't an altermagnet, since a translation takes one spin's atoms to the other's, which makes the two spins' bands the same at every k-point. Of the orders that were searched, the best altermagnet lies 67 meV per Mn higher. That compares the best order of each sort on the structure and k-points of the search's rougher runs, and so leaves out what each gains by relaxing.", "The remaining notes are on the crystal's structure and ground state.", "Against the structure on which the magnetic orders were first compared, the lowest one's relaxation strains the crystal by up to 2.3% and shifts atoms by up to 0.04 Å."]}}